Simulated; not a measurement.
{"formula": "CsCo2PaO6", "space_group": "Cmcm", "property": "effective masses", "method": {"name": "r²SCAN+U without spin–orbit coupling or phonons, as the bare bands' conductivity masses, averaged over each edge's carriers at 300 K", "program": "The DFT code and BoltzTraP2 26.3.1", "known_error": "We have no test on magnets or on bands as narrow as its electrons', whose masses depend strongly on the functional and the U, and whose real carriers often hop as small polarons."}, "notes": ["A carrier's mass is the harmonic mean over directions.", "The distance to the next band is the least at one k-point, among the states within 0.1 eV of the edge.", "The masses are averaged over magnetic domains.", "The moments are held in their order, which a real crystal may have lost at 300 K. Another order, even of nearly the same energy, can halve or double a heavy mass.", "These masses can depend strongly on the U, and with the same U two codes differed by a quarter in one of our tests. Real carriers in such a crystal may hop as small polarons, which are left out.", "In reality an actinide's 5f bands are much changed by spin–orbit coupling and by correlation, which are left out, so the figures for any edge that is made of them are only a rough guide.", "The remaining notes are on the crystal's structure and ground state.", "Few compounds of Pa have been made, so a missing competing phase is likelier than usual.", "In our tests on oxides, the gap in r²SCAN with a U missed measured ones by 0.5 eV on average, and was about as often too wide as too narrow.", "With spin–orbit coupling a gap in r²SCAN+U is usually too narrow, so it needn't be nearer the real one than the gap without.", "r²SCAN+U can choose the wrong magnetic order, or give one to a crystal that really has none."], "caution": "The crystal's structure or ground state is in some doubt; see the notes after the results.", "structure": {"cell": {"a": 8.658, "b": 11.894, "c": 6.948}, "sites": [["Cs", "4c", 0, 0.1062, 0.25], ["Co", "8g", 0.1612, 0.3845, 0.25], ["Pa", "4c", 0, 0.6637, 0.25], ["O", "8f", 0, 0.3424, 0.066], ["O", "8g", 0.1762, 0.5343, 0.25], ["O", "8g", 0.1777, 0.7922, 0.25]], "relaxed_in": "r²SCAN+U (U = 2.3 eV on Co)", "starting_structure": "a calculated one from the Alexandria database"}, "values": {"electron_mass_mₑ": 15, "electron_masses_by_direction_mₑ": {"along b": 9.1, "along a": 17, "along c": 35}, "electron_density_of_states_mass_mₑ": 10, "effective_density_of_conduction_states_at_300_K_per_cm3": 8e+20, "distance_to_the_next_conduction_band_of_its_spin_eV": 0.0, "hole_mass_mₑ": 2.2, "hole_masses_by_direction_mₑ": {"along c": 0.81, "along b": 16, "along a": 20}, "hole_density_of_states_mass_mₑ": 4.3, "effective_density_of_valence_states_at_300_K_per_cm3": 2.2e+20, "distance_to_the_next_valence_band_of_its_spin_eV": 0.01}, "ground_state": {"method": "r²SCAN+U", "program": "dft", "energy_above_hull_meV_per_atom": 123, "magnetic_order": "antiferromagnetic"}, "notes_on_the_results": {"notes": ["The magnetic cell is twice as large as the crystal's primitive cell. That folds the bands, so the next band can be the same one, brought from another wavevector.", "The remaining notes are on the crystal's structure and ground state.", "The ground state's band edges weren't searched for again with spin–orbit coupling, so its gap with that may be too wide."]}, "run_times": {"this_property": ["r²SCAN+U single point with band energies, 8 runs (40 atoms, 96 k-points, spin-polarised): from 3.5 min (bands at 160 k-points) to 8.3 min (bands at 126 k-points) on 16 vCPUs, summing to 49 min.", "BoltzTraP2, band interpolation and Boltzmann transport (40 atoms, 40 bands, 429 irreducible k-points): 9 s on 4 vCPUs (AMD EPYC).", "Together these used 13 vCPU-hours."]}}